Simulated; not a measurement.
{"material": "amorphous B₈₀C₂₀ at 1.972 g/cm³", "nominal_atomic_percent": {"B": 80.0, "C": 20.0}, "how_its_cells_were_made": "Learned potentials (NEPs) cooled 6 melts of about 100 atoms (starting temperature 2800 to 3000 K) at 6.2 to 26 K/ps, at the stated density. Of several coolings of each, the amorphous one of lowest energy was annealed by the learned potential PET-MAD. The amorphous ones were 6 from NEP89. VASP, in r²SCAN+rVV10 without spin, then relaxed each glass's atoms at 0 K. Springs hindered gas molecules from forming while it was hot, and where there is Si they also hinder any O from bonding to C or H. The density is an input. So fast a quench leaves far more dangling bonds than a real film has, and the composition may really crystallise or unmix.", "cell": "Number 5 of 6. One cell's values scatter about the glass's.", "atoms_in_the_cell": {"B": 80, "C": 20}, "structure": {"method": "A learned potential's quench, last relaxed in r²SCAN+rVV10 by our DFT code.", "cubic_cell_side_angstrom": 9.763, "positions_angstrom": {"B": [[1.32, 5.32, 5.07], [2.49, 7.19, 3.2], [5.31, 9.2, 4.76], [6.07, 1.39, 7.82], [7.08, 4.81, 8.27], [6.04, 2.08, 9.52], [5.47, 6.84, 6.59], [1.23, 3.03, 8.09], [2.32, 2.12, 5.38], [5.5, 4.13, 4.51], [4.46, 2.22, 0.51], [3.12, 7.79, 4.9], [4.02, 6.45, 5.69], [5.86, 5.02, 0.04], [2.62, 4.32, 4.1], [7.85, 2.7, 3.76], [8.5, 8.06, 2.77], [9.38, 9.6, 1.83], [1.47, 7.84, 7.0], [9.06, 6.1, 2.14], [6.54, 5.58, 6.9], [3.58, 1.76, 1.92], [2.87, 4.94, 5.84], [4.9, 7.65, 0.79], [1.31, 0.64, 5.92], [4.13, 1.45, 7.67], [8.44, 4.21, 0.51], [3.47, 0.11, 8.59], [5.16, 9.73, 8.0], [6.75, 9.51, 7.24], [3.91, 6.82, 2.05], [3.32, 5.58, 2.96], [0.75, 0.02, 8.94], [6.5, 3.63, 3.05], [6.55, 2.3, 6.51], [4.9, 9.18, 0.02], [9.71, 4.2, 1.59], [6.01, 6.23, 8.34], [6.55, 0.41, 9.25], [4.96, 8.0, 2.72], [9.47, 3.63, 7.75], [3.1, 0.62, 5.98], [1.18, 2.0, 0.94], [9.31, 0.71, 3.35], [0.91, 2.44, 6.41], [1.04, 9.76, 2.84], [7.02, 3.5, 9.56], [7.34, 4.21, 4.56], [5.7, 0.8, 0.96], [0.63, 1.08, 7.54], [0.23, 8.77, 7.36], [6.65, 1.52, 4.97], [4.14, 5.13, 4.51], [9.32, 7.79, 4.43], [2.01, 9.54, 7.57], [7.88, 2.93, 5.68], [4.14, 6.84, 3.87], [5.23, 2.56, 3.83], [6.84, 6.15, 1.17], [1.42, 6.98, 4.5], [7.91, 9.68, 2.56], [3.73, 0.6, 0.61], [7.05, 6.88, 5.85], [3.25, 1.77, 9.12], [5.16, 2.73, 5.65], [1.62, 5.56, 3.31], [6.96, 9.58, 5.27], [5.42, 3.54, 0.59], [4.06, 0.37, 3.72], [6.43, 3.97, 6.07], [2.21, 0.73, 1.73], [6.09, 8.42, 6.14], [2.26, 6.71, 6.07], [0.89, 8.16, 3.35], [0.38, 9.55, 4.61], [0.86, 0.24, 0.78], [8.34, 9.3, 4.27], [6.85, 4.27, 1.42], [2.52, 3.36, 6.68], [1.67, 2.09, 2.75]], "C": [[0.52, 5.4, 2.28], [7.84, 6.86, 2.0], [7.74, 0.02, 8.32], [8.32, 4.06, 8.73], [9.67, 4.67, 5.35], [3.74, 2.18, 6.3], [0.25, 2.74, 2.07], [8.33, 6.68, 5.03], [9.18, 0.07, 8.08], [3.69, 9.32, 5.0], [6.54, 1.86, 3.34], [1.83, 2.38, 9.34], [5.37, 9.42, 3.14], [2.56, 2.66, 3.91], [6.41, 0.57, 2.43], [3.89, 1.93, 3.42], [9.38, 3.41, 6.1], [8.51, 5.26, 4.81], [9.15, 2.21, 3.05], [5.73, 6.6, 0.01]]}}, "density": {"method": "It's an input.", "g_per_cm3": 1.97}, "pressure": {"method": "The static pressure at that density, in r²SCAN+rVV10 by our DFT code.", "known_error": "It was within 1.5 GPa of VASP's in 19 films. It depends on the quench, and isn't a prediction of a deposited film's stress.", "gpa": -6.0}, "thermal_conductivity": {"method": "Calculated by the harmonic theory of Allen and Feldman, in r²SCAN+rVV10 without spin, by our plane-wave PAW DFT code. That relaxed the cell's atoms again at its volume, to 0.003 eV/Å, and found its force constants by perturbation theory, at 500 eV and the k-point (¼, ¼, ¼). They were interpolated to 4×4×4 wavevectors. The long-ranged forces of the Born charges are left out in this cell, where the filled and empty levels at that k-point, which may be a defect's, lie within 0.5 eV, and the levels there are smeared by 0.05 eV. A mode's diffusivity sums its couplings to the others by the heat flux, and we gave that sum's delta function a Gaussian's standard deviation of 2 meV, which is four spacings of the lower half of the modes. The modes have Bose–Einstein statistics, and the structure is frozen at every temperature. Anharmonicity, the long free paths of sound waves, any electrons' heat and a film's interfaces are left out.", "known_error": "It failed its check, and can read far too low. For 17 films of silicon nitride, silicon and carbon at room temperature, it gave a median 0.7 of the measured value, and 0.4 to 1.0 for eight in ten. It told them apart no better than one constant does. Hydrogenated silicon came out at a third of the measured value, and a bulk diamond-like carbon at under a tenth. Three carbon films read 0.8 to 1.5 at room temperature, and 0.4 to 0.9 at 100 K.", "cautions": ["Some of these results are doubtful; see the notes after them."], "at_300_k_w_per_m_k": 1.31, "along_x_y_and_z_at_300_k_w_per_m_k": [1.45, 1.28, 1.21], "by_temperature_w_per_m_k": {"100 K": 0.391, "150 K": 0.686, "200 K": 0.946, "250 K": 1.15, "300 K": 1.31, "400 K": 1.53, "500 K": 1.65, "600 K": 1.73}, "notes_on_the_results": {"cautions": ["In this cell, halving or doubling the Gaussian changes the value at 100 K by 19%."]}}, "run_times": ["r²SCAN+rVV10 relaxation, perturbation theory and Allen–Feldman sums in our DFT code (100 atoms): 324 s on 16 vCPUs (AMD EPYC)."]}